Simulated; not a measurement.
{"series": "Ions by the loss of F from MMe2F2, in the gas", "what_changes": "the central atom, M", "about": "These values are gathered from the members' own records, and the series may have further members that aren't given here. A pair of members is compared in the methods that have both. The methods disagree on it if two put it in opposite orders, each by more than any stated margin, and it's otherwise too close to tell if one is within that margin. Signs are counted likewise. A percentage is null where the mean size is within the margin. Agreement between methods doesn't show that they're right.", "quantities": [{"quantity": "the threshold at 0 K of dissociative attachment, with the electron on what is lost, in eV", "methods_and_checks": ["A threshold is the least energy that an electron has to bring for the parts at rest, with no barrier or resonance calculated, and a negative one means that the step gives out energy. Single points in PySCF, in a triple-zeta basis with diffuse functions (quadruple zeta for CCSD(T)), on ωB97X-D3(BJ) structures, with a shared spin–orbit shift and, unless the value is vertical, zero-point energy. A member may never have been made. Each ion has the lowest form that any start reached. Other isomers weren't searched for, and may lie lower. Thresholds of attachment aren't checked against measurements."], "members": [{"member": "e⁻ + SiMe2F2 → SiMe2F + F⁻", "ωB97M-V": 3.72, "PBE0-D3(BJ)": 3.53, "r²SCAN-D4": 3.57, "B2GP-PLYP-D3(BJ)": 3.6, "CCSD(T)": 3.71}, {"member": "e⁻ + GeMe2F2 → GeMe2F + F⁻", "ωB97M-V": 2.37, "PBE0-D3(BJ)": 2.34, "r²SCAN-D4": 2.36, "B2GP-PLYP-D3(BJ)": 2.37, "CCSD(T)": 2.47}, {"member": "e⁻ + SnMe2F2 → SnMe2F + F⁻", "ωB97M-V": 1.86, "PBE0-D3(BJ)": 1.82, "r²SCAN-D4": 1.85, "B2GP-PLYP-D3(BJ)": 1.81, "CCSD(T)": 1.94}], "agreement": {"margin": 0.05, "all methods": {"on_each_member's_sign": {"agree": 3, "disagree": 0}, "on_each_pair's_order": {"agree": 3, "disagree": 0}}, "PBE0-D3(BJ) against ωB97M-V": {"on_each_member's_sign": {"agree": 3, "disagree": 0}, "on_each_pair's_order": {"agree": 3, "disagree": 0}, "mean_difference": -0.0867, "mean_absolute_difference_as_percent_of_the_mean_size": 3.3, "mean_absolute_difference_in_changes_between_members_as_percent_of_their_mean_size": 8.6}, "r²SCAN-D4 against ωB97M-V": {"on_each_member's_sign": {"agree": 3, "disagree": 0}, "on_each_pair's_order": {"agree": 3, "disagree": 0}, "mean_difference": -0.0567, "mean_absolute_difference_as_percent_of_the_mean_size": 2.1, "mean_absolute_difference_in_changes_between_members_as_percent_of_their_mean_size": 7.5}, "B2GP-PLYP-D3(BJ) against ωB97M-V": {"on_each_member's_sign": {"agree": 3, "disagree": 0}, "on_each_pair's_order": {"agree": 3, "disagree": 0}, "mean_difference": -0.0567, "mean_absolute_difference_as_percent_of_the_mean_size": 2.1, "mean_absolute_difference_in_changes_between_members_as_percent_of_their_mean_size": 6.5}, "CCSD(T) against ωB97M-V": {"on_each_member's_sign": {"agree": 3, "disagree": 0}, "on_each_pair's_order": {"agree": 3, "disagree": 0}, "mean_difference": 0.0567, "mean_absolute_difference_as_percent_of_the_mean_size": 2.4, "mean_absolute_difference_in_changes_between_members_as_percent_of_their_mean_size": 5.9}}}, {"quantity": "the threshold at 0 K of dissociative ionisation, in eV", "methods_and_checks": ["A threshold is the least energy that an electron has to bring for the parts at rest, with no barrier or resonance calculated, and a negative one means that the step gives out energy. Single points in PySCF, in a triple-zeta basis with diffuse functions (quadruple zeta for CCSD(T)), on ωB97X-D3(BJ) structures, with a shared spin–orbit shift and, unless the value is vertical, zero-point energy. A member may never have been made. Each ion has the lowest form that any start reached. Other isomers weren't searched for, and may lie lower. The check that follows covers only the members that are marked as within it. On 16 measured thresholds of dissociative ionisation (of halomethanes, three hydrides and three carbonyls), ωB97M-V is off by a mean of 0.25 eV (2.1%), which passes the limit of 3% that was set beforehand, as do its trends."], "members": [{"member": "e⁻ + SiMe2F2 → SiMe2F⁺ + F + 2 e⁻", "ωB97M-V": 13.65, "PBE0-D3(BJ)": 13.55, "r²SCAN-D4": 13.7, "B2GP-PLYP-D3(BJ)": 13.67, "CCSD(T)": 13.83}, {"member": "e⁻ + GeMe2F2 → GeMe2F⁺ + F + 2 e⁻", "ωB97M-V": 12.69, "PBE0-D3(BJ)": 12.58, "r²SCAN-D4": 12.75, "B2GP-PLYP-D3(BJ)": 12.72, "CCSD(T)": 12.86}, {"member": "e⁻ + SnMe2F2 → SnMe2F⁺ + F + 2 e⁻", "ωB97M-V": 12.26, "PBE0-D3(BJ)": 12.1, "r²SCAN-D4": 12.28, "B2GP-PLYP-D3(BJ)": 12.21, "CCSD(T)": 12.37}], "agreement": {"margin": 0.05, "all methods": {"on_each_member's_sign": {"agree": 3, "disagree": 0}, "on_each_pair's_order": {"agree": 3, "disagree": 0}}, "PBE0-D3(BJ) against ωB97M-V": {"on_each_member's_sign": {"agree": 3, "disagree": 0}, "on_each_pair's_order": {"agree": 3, "disagree": 0}, "mean_difference": -0.123, "mean_absolute_difference_as_percent_of_the_mean_size": 1.0, "mean_absolute_difference_in_changes_between_members_as_percent_of_their_mean_size": 4.3}, "r²SCAN-D4 against ωB97M-V": {"on_each_member's_sign": {"agree": 3, "disagree": 0}, "on_each_pair's_order": {"agree": 3, "disagree": 0}, "mean_difference": 0.0433, "mean_absolute_difference_as_percent_of_the_mean_size": 0.3, "mean_absolute_difference_in_changes_between_members_as_percent_of_their_mean_size": 2.9}, "B2GP-PLYP-D3(BJ) against ωB97M-V": {"on_each_member's_sign": {"agree": 3, "disagree": 0}, "on_each_pair's_order": {"agree": 3, "disagree": 0}, "mean_difference": 0.0, "mean_absolute_difference_as_percent_of_the_mean_size": 0.3, "mean_absolute_difference_in_changes_between_members_as_percent_of_their_mean_size": 5.8}, "CCSD(T) against ωB97M-V": {"on_each_member's_sign": {"agree": 3, "disagree": 0}, "on_each_pair's_order": {"agree": 3, "disagree": 0}, "mean_difference": 0.153, "mean_absolute_difference_as_percent_of_the_mean_size": 1.2, "mean_absolute_difference_in_changes_between_members_as_percent_of_their_mean_size": 5.0}}}, {"quantity": "the threshold at 0 K of dissociative attachment, with the electron on what remains, in eV", "methods_and_checks": ["A threshold is the least energy that an electron has to bring for the parts at rest, with no barrier or resonance calculated, and a negative one means that the step gives out energy. Single points in PySCF, in a triple-zeta basis with diffuse functions (quadruple zeta for CCSD(T)), on ωB97X-D3(BJ) structures, with a shared spin–orbit shift and, unless the value is vertical, zero-point energy. A member may never have been made. Each ion has the lowest form that any start reached. Other isomers weren't searched for, and may lie lower. Thresholds of attachment aren't checked against measurements."], "members": [{"member": "e⁻ + SiMe2F2 → SiMe2F⁻ + F", "ωB97M-V": 5.82, "PBE0-D3(BJ)": 5.74, "r²SCAN-D4": 5.91, "B2GP-PLYP-D3(BJ)": 5.9, "CCSD(T)": 5.87}, {"member": "e⁻ + GeMe2F2 → GeMe2F⁻ + F", "ωB97M-V": 3.93, "PBE0-D3(BJ)": 3.92, "r²SCAN-D4": 4.01, "B2GP-PLYP-D3(BJ)": 4.03, "CCSD(T)": 4.03}, {"member": "e⁻ + SnMe2F2 → SnMe2F⁻ + F", "ωB97M-V": 3.07, "PBE0-D3(BJ)": 3.03, "r²SCAN-D4": 3.11, "B2GP-PLYP-D3(BJ)": 3.05, "CCSD(T)": 3.11}], "agreement": {"margin": 0.05, "all methods": {"on_each_member's_sign": {"agree": 3, "disagree": 0}, "on_each_pair's_order": {"agree": 3, "disagree": 0}}, "PBE0-D3(BJ) against ωB97M-V": {"on_each_member's_sign": {"agree": 3, "disagree": 0}, "on_each_pair's_order": {"agree": 3, "disagree": 0}, "mean_difference": -0.0433, "mean_absolute_difference_as_percent_of_the_mean_size": 1.0, "mean_absolute_difference_in_changes_between_members_as_percent_of_their_mean_size": 2.5}, "r²SCAN-D4 against ωB97M-V": {"on_each_member's_sign": {"agree": 3, "disagree": 0}, "on_each_pair's_order": {"agree": 3, "disagree": 0}, "mean_difference": 0.07, "mean_absolute_difference_as_percent_of_the_mean_size": 1.6, "mean_absolute_difference_in_changes_between_members_as_percent_of_their_mean_size": 1.8}, "B2GP-PLYP-D3(BJ) against ωB97M-V": {"on_each_member's_sign": {"agree": 3, "disagree": 0}, "on_each_pair's_order": {"agree": 3, "disagree": 0}, "mean_difference": 0.0533, "mean_absolute_difference_as_percent_of_the_mean_size": 1.6, "mean_absolute_difference_in_changes_between_members_as_percent_of_their_mean_size": 4.4}, "CCSD(T) against ωB97M-V": {"on_each_member's_sign": {"agree": 3, "disagree": 0}, "on_each_pair's_order": {"agree": 3, "disagree": 0}, "mean_difference": 0.0633, "mean_absolute_difference_as_percent_of_the_mean_size": 1.5, "mean_absolute_difference_in_changes_between_members_as_percent_of_their_mean_size": 2.2}}}]}